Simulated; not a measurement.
{"formula": "Fr2NaLuBr6", "space_group": "Fm-3m", "property": "refractive index and optical absorption", "method": {"name": "r²SCAN+rVV10 by independent particles, moved to HSE06's gap, without excitons, local fields, phonons or spin–orbit coupling", "program": "dft", "known_error": "In our tests on 54 crystals with direct gaps over 1.2 eV, it missed the refractive index measured below the gap by 3% on average, while Abbe numbers were about a quarter too high, and absorption near the edge was often only half the measured."}, "notes": ["The onsets rest on HSE06's gap, which is too narrow in such halides, and leave out excitons, which lower a real edge and so take back part of that error. In our tests on five, that gap lay from 1.5 eV under the measured edge of absorption to 0.3 above it.", "The remaining notes are on the crystal's structure and ground state.", "Nearly all the compounds of Fr from which the hull is built are copies of like elements' compounds, so a missing competing phase is likelier than usual.", "The gap of a halide in r²SCAN+rVV10 is typically 25 to 35% too narrow, by our tests.", "With spin–orbit coupling a gap in r²SCAN+rVV10 is usually too narrow, so it needn't be nearer the real one than the gap without."], "caution": "Some of these results are doubtful; see the notes after them.", "structure": {"cell": {"a": 11.173}, "sites": [["Fr", "8c", 0.25, 0.25, 0.25], ["Na", "4a", 0, 0, 0], ["Lu", "4b", 0.5, 0.5, 0.5], ["Br", "24e", 0.2563, 0, 0]], "relaxed_in": "r²SCAN+rVV10", "starting_structure": "a guess, made by putting other elements into another crystal's structure, with its cell estimated from like compounds, by learned potentials and a fit to DFT's volumes"}, "values": {"refractive_index_at_long_wavelengths": 1.8, "electronic_permittivity": 3.25, "refractive_index_at_589_nm": 1.84, "abbe_number": 33, "onset_of_direct_absorption_at_1_per_μm_eV": 5.72, "onset_above_band_gap_eV": 0.15, "onset_of_direct_absorption_at_10_per_μm_eV": 5.84, "direct_absorption_at_589_nm_per_μm": 0, "efficiency_of_an_ideal_solar_cell_0.5_μm_thick_by_direct_absorption_percent": 0.0}, "ground_state": {"method": "r²SCAN+rVV10", "program": "dft", "energy_above_hull_meV_per_atom": 0, "magnetic_order": "none"}, "notes_on_the_results": {"notes": ["Every transition is moved up by 0.54 eV, which makes the least direct gap 5.58 eV, as in HSE06. That is also its band gap.", "The transition across r²SCAN+rVV10's least direct gap, at Γ, is forbidden or nearly so: its Kane energy 2|p|²/m is under 0.01 eV. The first transition at that point whose mean Kane energy is 1 eV or more lies 0.18 eV higher.", "Up to 13 eV, the mean ε₂, smoothed by 0.1 eV, has peaks of 4.4 at 6.3 eV, 5.1 at 8.7 eV, 5.7 at 9.3 eV and 2.9 at 11.7 eV.", "Spin–orbit coupling, which is left out, narrows the least direct gap by 0.11 eV, and may move the onsets by as much."]}, "run_times": {"this_property": ["HSE06 single point with band energies (10 atoms, 16 k-points, bands at 2 k-points): 28 s on 16 vCPUs (Intel Xeon).", "r²SCAN+rVV10 single point with independent-particle optics, 2 runs (10 atoms, 4×4×4 k-mesh): 42 s (1 k-point for the optics, 38 empty bands) and 3.1 min (65 empty bands, k·p interpolation between the k-points) on 4 vCPUs (Intel Xeon).", "Together these used 23 vCPU-minutes."]}}